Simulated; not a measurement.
{"formula": "HfZrMnRh", "space_group": "P4mm", "property": "surface energy and work function", "of": {"face": "(1 0 1)", "terminations": ["Mn, with Hf at 0.75 Å beneath it as cut", "Zr, with Rh at 0.67 Å beneath it as cut"]}, "method": {"name": "r²SCAN on a slab", "program": "dft", "known_error": "In our r²SCAN tests, work functions were 0.2 eV too low on average and up to 0.7 (37 faces of 16 crystals), and five elements' mean surface energies within 21% of measurement; compounds' are untested."}, "notes": ["The slab has no spin, so any moment that Mn would take up at the face is left out.", "The surface stress is rough: in our test on one face of a metal, it went from 0.8 to 1.9 N/m with the mesh and the thickness.", "The slab's two sides differ, so its energy and stress are their means, and any pair of numbers is in the order of the terminations.", "The slab is bare and stoichiometric. A learned potential (PET-OMat) chose its cut and starting positions, from which r²SCAN relaxed it, with its middle held. A reconstruction may have been missed, and no other thickness was tried.", "The values leave out spin–orbit coupling."], "structure": {"cell": {"a": 3.206, "c": 6.424}, "sites": [["Hf", "1a", 0, 0, 0], ["Zr", "1a", 0, 0, 0.477], ["Mn", "1b", 0.5, 0.5, 0.2372], ["Rh", "1b", 0.5, 0.5, 0.7426]], "relaxed_in": "r²SCAN", "starting_structure": "a calculated one from the Alexandria database", "slab": {"atoms": 20, "thickness_A": 14.3, "surface_cell": {"a": 3.21, "b": 7.18, "gamma": 90.0}}}, "values": {"mean_surface_energy_J_per_m2": 2.55, "work_function_eV": [3.95, 3.5], "mean_tensile_surface_stress_averaged_over_directions_N_per_m": 1.6, "outer_atoms_move_out_from_slab_middle_A": [{"Mn": -0.33}, {"Zr": -0.09}]}, "ground_state": {"method": "r²SCAN", "program": "dft", "energy_above_hull_meV_per_atom": 50, "magnetic_order": "none"}, "notes_on_the_results": {"notes": ["The cut breaks 8.7 Hf–Mn (2.73 Å), 8.7 Hf–Rh (2.81 Å), 8.7 Zr–Mn (2.74 Å), 8.7 Zr–Rh (2.84 Å), 4.3 Hf–Hf (3.21 Å), 4.3 Hf–Zr (3.36 Å), 4.3 Mn–Mn (3.21 Å), 4.3 Mn–Rh (3.18 Å), 4.3 Rh–Rh (3.21 Å) and 4.3 Zr–Zr (3.21 Å) bonds per nm², for the two new faces together.", "Another cut of this face gives 2.55 J/m², as the mean of its two sides."]}, "run_times": {"this_property": ["The learned potential PET-OMat, first guess at the structure, which DFT may not use (4 atoms): 9 s on 4 vCPUs (AMD EPYC).", "The learned potential PET-OMat, screening and relaxations of candidate slabs, 3 runs (at most 112 atoms): from 29 s (1 face) to 1.9 min (14 faces) on 16 vCPUs (Intel Xeon), summing to 3.2 min.", "r²SCAN relaxation in a fixed cell (8 atoms, 144 k-points, cell with vacuum, 4 steps): 33 s on 4 vCPUs (Intel Xeon).", "r²SCAN relaxation in a fixed cell, 4 runs (cell with vacuum, 6 steps): from 41 s (20 atoms, 72 k-points) to 2.5 min (40 atoms, 36 k-points) on 16 vCPUs, summing to 6.2 min.", "r²SCAN single point, 5 runs: from 27 s (4 atoms, 3,179 k-points) to 91 s (8 atoms, 1,785 k-points) on 4 vCPUs (Intel Xeon), summing to 4.5 min.", "r²SCAN single point, 4 runs (cell with vacuum): from 29 s (20 atoms, 136 k-points) to 2.6 min (40 atoms, 85 k-points) on 16 vCPUs, summing to 6.4 min.", "Together these used 4.6 vCPU-hours.", "These runs were for 5 cuts of its faces together."]}}